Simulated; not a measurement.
{"formula": "Ni2Cu3Ga8", "space_group": "Cmmm", "property": "plasma frequency and Fermi velocity", "method": {"name": "r²SCAN", "program": "The DFT code and BoltzTraP2 26.3.1", "known_error": "In our tests on 28 metals, its plasma frequencies missed the measured ones by 13% in the median and were mostly too high, most of all in the magnets Fe and FeSn, at 1.7 and 2.6 times the measured."}, "notes": ["BoltzTraP2 interpolated the bands from 472 irreducible k-points. The sums over the Fermi surface are at 300 K, without spin–orbit coupling. The plasma frequency is Drude's, unscreened. All electrons are taken to have one mean free path λ, which isn't calculated. Correlations that make electrons heavier are left out."], "structure": {"cell": {"a": 8.053, "b": 11.64, "c": 4.021}, "sites": [["Ni", "4i", 0, 0.2508, 0], ["Cu", "2a", 0, 0, 0], ["Cu", "4h", 0.2439, 0, 0.5], ["Ga", "4j", 0, 0.1409, 0.5], ["Ga", "4j", 0, 0.3752, 0.5], ["Ga", "8p", 0.2427, 0.3666, 0]], "relaxed_in": "r²SCAN", "starting_structure": "a calculated one from the Alexandria database"}, "values": {"plasma_frequency_eV": 7.19, "rms_fermi_velocity_1e5_m_per_s": 10.3, "resistivity_times_mean_free_path_1e-16_ohm_m2": 9.99, "lowest_plasma_frequency_eV": 6.91, "highest_plasma_frequency_eV": 7.52, "resistivity_times_mean_free_path_along_best_axis_1e-16_ohm_m2": 9.23, "resistivity_times_mean_free_path_along_worst_axis_1e-16_ohm_m2": 10.7}, "ground_state": {"method": "r²SCAN", "program": "dft", "energy_above_hull_meV_per_atom": 30, "magnetic_order": "none"}, "notes_on_the_results": {"notes": ["The plasma frequency is 7.52 eV along c, 7.13 along a and 6.91 along b, with a root mean square of 7.19. On their own k-mesh, these sums have 0.27 states per eV and atom at the Fermi level.", "The resistivity times λ is 9.23 × 10⁻¹⁶ Ω m² along c, 10.2 along a and 10.7 along b, with a harmonic mean of 9.99."]}, "run_times": {"this_property": ["r²SCAN single point with band energies, 5 runs (13 atoms, 250 k-points): from 10 s (bands at 74 k-points) to 29 s (bands at 320 k-points) on 16 vCPUs (AMD EPYC), summing to 1.7 min.", "BoltzTraP2, band interpolation and Boltzmann transport, 3 runs (13 atoms, 8 bands): from 13 s (74 irreducible k-points) to 15 s (472 irreducible k-points) on 4 vCPUs (AMD EPYC), summing to 41 s.", "Together these used 30 vCPU-minutes."]}}